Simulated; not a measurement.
{"formula": "C7H10N2", "space_group": "P2_1/c", "property": "orbital make-up of the electronic states", "method": {"name": "r²SCAN+rVV10, with Löwdin's projections of the states", "program": "our DFT code", "known_error": "In our tests on 61 crystals, our DFT code and VASP agreed within 0.05 eV on a centre and 1 point on a share nine times in ten, but another choice of orbitals often changes a share by 10 to 60% of itself, and typically moves a centre by 0.1 eV, or by 0.3 for an early metal's d and 0.7 for a metal's p."}, "notes": ["Our DFT code projects the states on free atoms' orbitals, made orthogonal by Löwdin's method, and our own script averages over energy, so counts and shares are approximate.", "A shell's centre is the mean energy of the middle 80% of its filled states, over all its element's atoms, and its marks are the means around their 10% and 90% points. Its count includes its share of the bonds, so a formally empty shell has one too.", "What a shell has below the lowest energy that is counted, as in the 2s bands of N, O and F, is left out, so its count can be short.", "Energies are from the valence-band top, and states are counted down to −12 eV. A shell may have gaps between its marks, so its centre is a mean and needn't be a level. Weight in a distant band can pull a mark far out, and the centre too.", "The shares of the highest filled and the lowest empty state are means over any states that are degenerate with them. Those within 0.3 eV can differ, since a flatter band nearby can outweigh that state.", "The rest of the states lies in shells that aren't named, such as most elements' outer s, or in no orbital, as between the atoms.", "The remaining notes are on the crystal's structure and ground state.", "In a crystal of molecules, the gap in r²SCAN+rVV10 was typically 35 to 45% narrower than by G₀W₀ in our tests."], "values": {"filled_shells": {"C 2p": {"electrons_per_atom": 2.8, "centre_eV": -5.31, "lower_mark_eV": -9.5, "upper_mark_eV": -1.5}, "H 1s": {"electrons_per_atom": 0.6, "centre_eV": -6.47, "lower_mark_eV": -9.8, "upper_mark_eV": -3.9}, "N 2p": {"electrons_per_atom": 4.1, "centre_eV": -5.8, "lower_mark_eV": -9.6, "upper_mark_eV": -1.2}}, "shares_within_0.3_eV_of_the_valence_band_top_percent": {"C 2p": 53, "N 2p": 41, "H 1s": 2, "the rest": 4}, "shares_within_0.3_eV_of_the_conduction_band_bottom_percent": {"C 2p": 79, "H 1s": 8, "N 2p": 4, "the rest": 9}, "shares_of_the_highest_filled_state_percent": {"C 2p": 54, "N 2p": 41, "H 1s": 1, "the rest": 3}, "shares_of_the_lowest_empty_state_percent": {"C 2p": 79, "H 1s": 8, "N 2p": 3, "the rest": 10}}, "structure": {"cell": {"a": 11.506, "b": 7.467, "c": 7.603, "beta": 89.79}, "sites": [["C", "4e", 0.0984, 0.1721, 0.3302], ["C", "4e", 0.1572, 0.5563, 0.6036], ["C", "4e", 0.1883, 0.0594, 0.2398], ["C", "4e", 0.2391, 0.6629, 0.5196], ["C", "4e", 0.3046, 0.0664, 0.2939], ["C", "4e", 0.3546, 0.6537, 0.5717], ["C", "4e", 0.3886, 0.5401, 0.7077], ["H", "4e", 0.0128, 0.1514, 0.2725], ["H", "4e", 0.0668, 0.5631, 0.5649], ["H", "4e", 0.0918, 0.1404, 0.4708], ["H", "4e", 0.1188, 0.1848, 0.8219], ["H", "4e", 0.2141, 0.7507, 0.4128], ["H", "4e", 0.2768, 0.2417, 0.4961], ["H", "4e", 0.42, 0.7313, 0.5022], ["H", "4e", 0.4022, 0.1302, 0.5095], ["H", "4e", 0.4397, 0.0987, 0.8167], ["H", "4e", 0.4671, 0.5905, 0.208], ["N", "4e", 0.3414, 0.1824, 0.4266], ["N", "4e", 0.504, 0.5351, 0.7665]], "relaxed_in": "r²SCAN+rVV10", "starting_structure": "a measured one from the Crystallography Open Database"}, "ground_state": {"method": "r²SCAN+rVV10", "program": "our DFT code", "energy_above_hull_meV_per_atom": 105, "magnetic_order": "none"}, "notes_on_the_results": {"notes": ["The remaining notes are on the crystal's structure and ground state.", "Its volume ends 8% smaller than in the measured structure from which it began. The calculation leaves out thermal and zero-point expansion."]}, "run_times": {"this_property": ["Our DFT code, r²SCAN+rVV10 single point with density of states (76 atoms, 48 k-points, 320-point k-mesh for the density of states): 2.9 min on 16 vCPUs (Intel Xeon)."]}}